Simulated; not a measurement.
{"material": "amorphous Al₇₂Ti₁₅Te₁₃ oxide", "nominal_atomic_percent": {"Al": 27.27, "O": 62.12, "Te": 4.92, "Ti": 5.68}, "how_its_cells_were_made": "The learned potential PET-MAD-S 1.6 cooled 6 melts of about 102 atoms (starting temperature 2800 to 3200 K) at 62 to 71 K/ps, with its pressure corrected to DFT's, to 45% of their starting temperature, and then to 300 K in a few ps. VASP, in r²SCAN+rVV10 without spin, then relaxed each glass's atoms and volume at 0 K. Springs kept the hot anions from pairing. So fast a quench leaves more disorder than a real glass has, and the composition may really crystallise or unmix.", "cells": 6, "density": {"method": "The volume that VASP's r²SCAN+rVV10 gave after the learned potential's quench.", "known_error": "It was 4% from the measured density (root mean square) in 45 oxide glasses and dense films.", "g_per_cm3": 3.71}, "thermal_conductivity": {"method": "Calculated by the harmonic theory of Allen and Feldman, in r²SCAN+rVV10 without spin, by our plane-wave PAW DFT code. That relaxed each cell's atoms again at its volume, to 0.003 eV/Å, and found its force constants by perturbation theory, at 500 eV and Γ. They were interpolated to 4×4×4 wavevectors, with the long-ranged forces of the Born charges. A mode's diffusivity sums its couplings to the others by the heat flux, and we gave that sum's delta function a Gaussian's standard deviation of 1.3 to 1.4 meV, which is four spacings of the lower half of the modes. The modes have Bose–Einstein statistics, and the structure is frozen at every temperature. Anharmonicity, the long free paths of sound waves, any electrons' heat and a film's interfaces are left out.", "known_error": "It usually reads low, and it failed its check on films. For about 55 bulk oxide glasses at room temperature, it gave a median 0.8 of the measured value, and 0.65 to 1.1 for eight in ten. About a quarter of those were measured as diffusivities, which we multiplied by our own heat capacities. For 19 oxide and nitride films the median was 0.8 too, but that range was 0.5 to 1.6, and it predicted the changes between one laboratory's films no better than assuming none. In–Zn and In–Ga–Zn oxides read 0.45 to 0.75, and no oxide of Hf or Zr could be checked. Other temperatures are nearly unchecked, and the cold values can be much lower still, as Si₃N₄'s was at 100 K.", "numerical_tests": "In tests on three to fourteen oxide cells each, other k-points, a higher cutoff or HSE06 moved the value at 300 K by under 2%. Twice the atoms moved Al₂O₃'s by 2%, and SiO₂'s by −1 ± 8%. VASP's force constants, with our own sum, agreed within 3% in two cells.", "at_300_k_w_per_m_k": 1.14, "its_standard_error_over_the_cells": 0.02, "by_cell_at_300_k_w_per_m_k": {"1": 1.17, "2": 1.2, "3": 1.18, "4": 1.06, "5": 1.17, "6": 1.07}, "thermal_diffusivity_at_300_k_mm2_per_s": 0.479, "by_temperature_w_per_m_k": {"100 K": 0.453, "150 K": 0.702, "200 K": 0.894, "250 K": 1.04, "300 K": 1.14, "400 K": 1.28, "500 K": 1.35, "600 K": 1.4}}, "minimum_thermal_conductivity": {"method": "Cahill and Pohl's formula, for comparison, with the speeds of sound from Voigt's averages of VASP's r²SCAN+rVV10 elastic constants. For those a learned potential proposed how the ions follow a strain.", "known_error": "For about 75 oxides and nitrides, the value at 300 K was a median 1.0 times the measured one, and 0.7 to 1.6 for eight in ten. Such cells' Young's moduli average about a fifth under the measured ones, so the speeds are probably a tenth low.", "longitudinal_and_transverse_speeds_km_per_s": [6.7, 3.66], "at_300_k_w_per_m_k": 1.2, "at_high_temperature_w_per_m_k": 1.5}, "thermodynamics": {"method": "Our harmonic sums over the same r²SCAN+rVV10 modes of our DFT code, at constant volume.", "known_error": "They weren't checked against measurements. They leave out anharmonicity, expansion, the glass transition and the configurational entropy.", "heat_capacity_j_per_g_k": {"100 K": 0.208, "150 K": 0.348, "200 K": 0.469, "250 K": 0.566, "300 K": 0.642, "400 K": 0.744, "500 K": 0.806, "600 K": 0.845}, "vibrational_entropy_at_300_k_j_per_k_and_mole_of_atoms": 15.0, "zero_point_energy_mev_per_atom": 84.4}, "vibrations": {"method": "Our sums over the same harmonic r²SCAN+rVV10 modes and Allen–Feldman diffusivities of our DFT code, with the cells pooled. A participation ratio is 1 where all atoms share a mode's energy equally.", "known_error": "They weren't checked against measurements. In four cells of various glasses, VASP's wavenumbers agreed within about 5 cm⁻¹ (root mean square). So small a cell describes the lowest band poorly, and overstates a localised mode's participation ratio.", "columns": ["per cent of the modes", "their mean diffusivity in mm²/s", "per cent of the conductivity at 300 K", "their mean participation ratio at Γ", "per cent of the infrared intensity at Γ, by the Born charges of every cell"], "by_wavenumber_per_cm": {"0 to 100": [4.3, 0.813, 10.6, 0.16, 0.7], "100 to 200": [12.5, 0.561, 20.7, 0.37, 2.9], "200 to 300": [15.3, 0.541, 22.7, 0.48, 7.0], "300 to 400": [14.7, 0.493, 17.8, 0.47, 11.5], "400 to 500": [12.6, 0.433, 11.6, 0.43, 14.5], "500 to 600": [11.6, 0.36, 7.5, 0.4, 16.6], "600 to 700": [10.1, 0.304, 4.5, 0.33, 19.0], "700 to 800": [8.5, 0.262, 2.6, 0.26, 14.9], "800 to 900": [7.0, 0.25, 1.6, 0.18, 8.9], "900 to 1000": [3.1, 0.205, 0.5, 0.1, 3.1], "1000 to 1100": [0.4, 0.073, 0.0, 0.03, 0.8], "1100 to 1200": [0.1, 0.031, 0.0, 0.02, 0.1]}}, "dielectric_response": {"method": "Perturbation theory in r²SCAN+rVV10 by our DFT code, on a shifted 2×2×2 mesh, with the ions' part from the harmonic modes at Γ. One soft mode can dominate that part in a cell, so these are medians over every cell.", "known_error": "These weren't themselves checked against measurements. In 356 oxide cells both constants were a median 2% above those of a method in VASP, whose static constant erred by about 25% against measured oxides. That one was 1.6 to 1.8 times too high for five of nine films with much La or Zr, and only 0.4 to 0.6 of the four highest measured constants, those of Nb₂O₅, SrTa₂O₆, LaLuO₃ and a bismuth borate.", "electronic_dielectric_constant": 3.48, "static_dielectric_constant": 12.6, "mean_born_charges_e": {"Al": 2.94, "O": -2.0, "Te": 4.11, "Ti": 4.21}}, "run_times": ["r²SCAN+rVV10 relaxation, perturbation theory with a field and Allen–Feldman sums in our DFT code, 6 runs (100 to 103 atoms): 423 to 521 s each on 16 vCPUs (AMD EPYC)."]}